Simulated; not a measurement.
{"formula": "Ba5Sb8S17", "space_group": "C2/c", "property": "refractive index and optical absorption", "method": {"name": "r²SCAN+rVV10 by independent particles, moved to HSE06's gap, without excitons, local fields, phonons or spin–orbit coupling", "program": "dft", "known_error": "In our tests on 54 crystals with direct gaps over 1.2 eV, it missed the refractive index measured below the gap by 3% on average, while Abbe numbers were about a quarter too high, and absorption near the edge was often only half the measured."}, "notes": ["If p, d or f levels of Sb form a band edge, spin–orbit coupling mixes them, which can brighten a weak or forbidden transition, though not one that parity forbids, and can shrink the spread between polarisations.", "The onsets share the error of HSE06's gap. In our tests on 150 semiconductors to which it gave 1 to 4 eV, HSE06 missed the measured gap by 0.3 eV on average, and was up to about 1 eV too narrow in ionic ones.", "Coordinates of k are in the reciprocal axes of the conventional cell.", "The remaining notes are on the crystal's structure and ground state.", "The gap in r²SCAN+rVV10 is typically 20 to 30% too narrow, by our tests."], "caution": "Some of these results are doubtful; see the notes after them.", "values": {"refractive_index_at_long_wavelengths": 2.73, "electronic_permittivity": 7.47, "refractive_index_at_589_nm": 3.07, "refractive_index_at_589_nm_by_polarisation": {"at 45° from c": 2.71, "along b": 3.18, "at 30° from a": 3.3}, "birefringence_at_long_wavelengths": 0.379, "birefringence_at_589_nm": 0.589, "abbe_number": null, "onset_of_direct_absorption_at_1_per_μm_eV": 2.49, "onset_above_band_gap_eV": 0.14, "onset_of_direct_absorption_at_10_per_μm_eV": 2.78, "direct_absorption_at_589_nm_per_μm": 0, "efficiency_of_an_ideal_solar_cell_0.5_μm_thick_by_direct_absorption_percent": 12.3}, "structure": {"cell": {"a": 14.022, "b": 12.102, "c": 20.166, "beta": 104.75}, "sites": [["Ba", "4e", 0, 0.2088, 0.25], ["Ba", "8f", 0.2241, 0.3669, 0.8093], ["Ba", "8f", 0.2238, 0.0778, 0.935], ["Sb", "8f", 0.0104, 0.4689, 0.9058], ["Sb", "8f", 0.019, 0.1906, 0.0364], ["Sb", "8f", 0.0503, 0.1266, 0.672], ["Sb", "8f", 0.2253, 0.3184, 0.4162], ["S", "4e", 0, 0.73, 0.25], ["S", "8f", 0.0985, 0.4145, 0.5019], ["S", "8f", 0.1133, 0.421, 0.3258], ["S", "8f", 0.1131, 0.3051, 0.1307], ["S", "8f", 0.1177, 0.1491, 0.4003], ["S", "8f", 0.1227, 0.0224, 0.0648], ["S", "8f", 0.1302, 0.3132, 0.9366], ["S", "8f", 0.1446, 0.0162, 0.7649], ["S", "8f", 0.1745, 0.2679, 0.6586]], "relaxed_in": "r²SCAN+rVV10", "starting_structure": "a calculated one from the Open Quantum Materials Database"}, "ground_state": {"method": "r²SCAN+rVV10", "program": "dft", "energy_above_hull_meV_per_atom": 30, "magnetic_order": "none"}, "notes_on_the_results": {"notes": ["Every transition is moved up by 0.45 eV, which makes the least direct gap 2.41 eV, as in HSE06. The band gap in HSE06 is 2.35 eV, and without phonons nothing is absorbed between the two.", "The transition across r²SCAN+rVV10's least direct gap, at a point near k = (0.88, 0.11, −0.26), is weak: its Kane energy 2|p|²/m is 0.03 eV, as a mean over polarisations. The first transition at that point whose mean Kane energy is 1 eV or more lies 0.20 eV higher.", "Some polarisation reaches 1 per μm at 2.47 eV, and at 2.57 eV all of them do, a spread of 0.10 eV. The first polarisation lies along b and the last nearly perpendicular to the ab plane, 90° apart.", "Up to 9 eV, the mean ε₂, smoothed by 0.1 eV, has a peak of 10 at 4.0 eV.", "The mean index rises by 0.5537 from 656 to 486 nm, for an Abbe number of 3.7, which doesn't count, since the crystal absorbs at or near those wavelengths.", "Sunlight (AM1.5G) offers 8.2 mA/cm² above the band gap of 2.35 eV, of which a film 500 nm thick on a mirror, with no reflection at its front, absorbs 6.5 by direct transitions. With only the radiative loss of a perfect absorber with that gap, a film's efficiency would be 12.3%.", "Spin–orbit coupling, which is left out, narrows the least direct gap by 0.07 eV, and may move the onsets by as much."]}, "run_times": {"this_property": ["HSE06 single point with band energies (60 atoms, 4 k-points, bands at 2 k-points): 85 s on 32 vCPUs (Intel Xeon).", "r²SCAN+rVV10 single point with independent-particle optics (60 atoms, 15 k-points, 615 bands, k·p interpolation between the k-points): 3.7 min on 16 vCPUs (Intel Xeon).", "r²SCAN+rVV10 single point with independent-particle optics (60 atoms, 15 k-points, 1 k-point for the optics, 157 empty bands): 3.6 min on 16 vCPUs (Intel Xeon).", "Together these used 2.7 vCPU-hours."]}}